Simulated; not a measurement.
{"material": "amorphous Ge₄₈Te₅₂", "family": "infrared chalcogenide glasses", "design": {"base": "Ge", "second": "Te", "second_percent": 52, "third": null, "third_percent": 0, "fourth": null, "fourth_percent": 0}, "nominal_atomic_percent": {"Ge": 48.0, "Te": 52.0}, "method": "One cell of this glass, which learned potentials quenched from the melt and DFT then relaxed. One cell's values scatter about the glass's. The melts were cooled under a load, which was chosen to bring six trial glasses near their measured densities. So fast a quench leaves more disorder than a real glass has, and the composition may really crystallise or unmix. VASP then calculated the cells in r²SCAN+rVV10 at one k-point, without spin. A cell counts as relaxed if no force is over 0.15 eV/Å. A learned potential proposes how the ions follow a strain or a field, and directions in which it slides are pinned. That can leave one cell's modulus a fifth too high. The moduli are Voigt's averages, an upper bound. Neighbours are counted within 0.4 Å of the sum of their covalent radii but not across four-membered rings, and their means are over the atoms. The mean bond length averages each kind of bond's median. The formation energy is from the elements' crystals and molecules, whose runs had their own cutoff and k-meshes, with no correction. The electrons' responses are plain r²SCAN's. The spectrum is of independent electrons on a finer mesh, with the empty bands raised by HSE06's shift. Tauc's line is fitted where α is 100,000 to 400,000 per cm. The index is at 1550 nm, from that spectrum alone. The index leaves out the defects' absorption, below the Tauc gap or under 0.25 eV in r²SCAN. A nearly gapless cell's index can be a fifth from the others'.", "check_against_measurements": {"summary": "Against measurements on chalcogenide films and glasses, this method's mean error, and its root-mean-square error in a change, were: density 3% low and 4% (32 cases, and 1 with no value); Young's modulus 14% low and 20% (32 cases); index 7% high and 11% (18 cases); dielectric constant κ 4% high and 24% (8 cases, and 2 with no value); Tauc gap 22% low and 29% (27 cases). Over amorphous materials of all sorts, they were 1% high and 2% for 50 bond lengths, and 1% high and 13% for 53 coordination numbers. Between like materials the Tauc gap did no better than predicting no change. There were too few cases to judge dielectric constant κ. No formation energy or thermal conductivity was compared.", "properties": {"density": {"bar": "met", "least_change_taken_as_resolved": "10%"}, "Young's modulus": {"bar": "missed, with an error in a change of 20%, against a bar of 13% and 44% for predicting no change", "least_change_taken_as_resolved": "22%"}, "refractive index": {"bar": "missed, with an error in a change of 11%, against a bar of 3.5% and 22% for predicting no change", "least_change_taken_as_resolved": "13%"}, "mean bond length": {"bar": "missed, with an error in a change of 2.7% among films, against a bar of 2% and 22% for predicting no change", "least_change_taken_as_resolved": "4%"}, "mean coordination number": {"bar": "missed, with an error in a change of 13% (15% among films), against a bar of 10% and 69% for predicting no change", "least_change_taken_as_resolved": "17%"}}, "failed": {"Tauc gap, between like materials": "an error in a change of 29%, against a bar of 9% and 24% for predicting no change"}}, "atoms_in_the_cell": {"Ge": 48, "Te": 52}, "density_g_per_cm3": 5.482, "youngs_modulus_gpa": 28.935, "mean_coordination": 2.92, "mean_bond_length_angstrom": 2.676, "formation_energy_ev_per_atom": 0.053, "bulk_modulus_gpa": 21.217, "shear_modulus_gpa": 11.367, "failures": [], "structure_from_the_learned_potential": {"cubic_cell_side_angstrom": 14.449, "positions_angstrom": {"Ge": [[10.169, 13.065, 5.817], [3.291, 4.527, 14.302], [5.896, 6.519, 1.916], [2.739, 5.325, 8.621], [14.206, 8.696, 4.721], [6.777, 14.08, 9.614], [8.54, 1.963, 12.306], [10.623, 8.362, 13.689], [6.201, 2.449, 12.25], [10.911, 13.401, 1.987], [5.099, 0.5, 11.308], [1.891, 8.669, 13.149], [7.037, 2.413, 2.893], [12.144, 2.337, 5.122], [13.462, 12.203, 8.571], [9.219, 6.417, 6.856], [3.483, 11.985, 10.339], [5.256, 2.989, 14.401], [0.458, 3.372, 8.158], [11.636, 4.024, 9.656], [10.522, 7.29, 3.345], [2.299, 13.674, 13.865], [3.366, 8.346, 9.968], [9.307, 0.897, 2.516], [3.951, 10.633, 3.114], [11.591, 6.951, 6.514], [0.271, 13.131, 6.578], [8.408, 5.218, 10.508], [14.149, 9.811, 9.312], [12.362, 1.898, 14.244], [0.844, 4.299, 13.535], [3.507, 7.145, 4.829], [0.66, 5.822, 2.66], [14.055, 0.58, 5.017], [5.834, 12.103, 6.486], [0.229, 12.001, 2.581], [10.896, 9.86, 3.632], [3.683, 1.593, 5.777], [7.185, 8.496, 3.011], [7.112, 12.598, 2.759], [2.028, 1.593, 8.933], [8.107, 11.407, 12.315], [4.545, 5.334, 3.583], [11.222, 14.112, 12.351], [1.409, 12.559, 11.719], [11.696, 8.341, 9.893], [9.247, 7.575, 10.169], [11.772, 10.601, 14.073]], "Te": [[9.686, 1.151, 5.357], [12.955, 6.251, 8.576], [1.631, 6.618, 6.514], [4.373, 6.887, 14.26], [8.107, 8.48, 7.992], [2.668, 1.486, 11.455], [11.212, 2.697, 2.135], [9.085, 0.891, 10.003], [2.231, 11.311, 0.859], [5.895, 4.694, 11.048], [4.93, 13.149, 13.147], [1.658, 6.751, 11.02], [5.801, 3.626, 5.036], [14.223, 3.506, 11.299], [7.264, 4.424, 0.975], [5.459, 8.881, 5.141], [4.176, 2.934, 8.124], [6.464, 0.197, 7.106], [4.733, 13.052, 4.156], [1.178, 0.1, 3.034], [9.058, 4.123, 8.175], [4.241, 9.851, 11.891], [9.969, 4.13, 12.364], [1.252, 11.151, 5.032], [10.748, 11.471, 11.653], [2.669, 3.956, 2.398], [8.519, 5.851, 4.438], [4.927, 6.927, 8.516], [12.171, 12.562, 4.205], [11.956, 9.487, 6.313], [14.046, 13.986, 10.423], [8.194, 11.389, 5.095], [12.566, 2.023, 8.016], [0.422, 2.295, 0.647], [14.415, 10.356, 11.985], [6.045, 10.439, 1.369], [12.867, 13.61, 0.18], [8.193, 8.568, 12.378], [8.931, 0.016, 13.949], [7.13, 11.526, 9.737], [5.097, 1.052, 1.657], [12.559, 5.845, 4.381], [2.126, 8.094, 2.863], [14.399, 6.472, 0.171], [10.829, 12.531, 8.288], [2.324, 10.248, 8.489], [2.625, 13.839, 7.574], [10.193, 6.402, 0.933], [12.187, 7.003, 12.098], [13.142, 9.271, 2.249], [9.641, 11.227, 1.199], [1.14, 2.78, 5.573]]}}, "structure_relaxed_by_dft": {"cubic_cell_side_angstrom": 14.527, "positions_angstrom": {"Ge": [[10.204, 13.115, 5.872], [3.234, 4.704, 14.37], [6.007, 6.493, 1.878], [3.248, 5.684, 8.489], [14.432, 8.904, 4.844], [6.762, 14.043, 9.701], [8.459, 1.921, 12.439], [10.736, 8.448, 13.558], [6.103, 2.406, 12.302], [10.951, 13.437, 2.01], [5.048, 0.361, 11.376], [2.07, 9.312, 13.636], [6.872, 2.336, 3.046], [11.98, 2.325, 5.194], [13.508, 12.211, 8.532], [9.519, 6.175, 6.675], [3.437, 12.179, 10.176], [5.137, 3.038, 14.471], [0.473, 3.364, 8.289], [11.793, 4.146, 9.766], [10.731, 7.22, 3.273], [2.181, 13.89, 13.82], [3.497, 8.487, 10.241], [9.227, 0.779, 2.51], [4.341, 10.446, 3.244], [11.925, 6.816, 6.267], [0.194, 13.262, 6.573], [8.487, 5.183, 10.513], [14.291, 9.846, 9.298], [12.396, 1.937, 14.437], [0.725, 4.375, 13.66], [3.58, 7.284, 4.848], [0.751, 6.225, 2.567], [14.002, 0.684, 5.06], [5.794, 12.156, 6.547], [0.166, 12.012, 2.601], [10.945, 9.857, 3.711], [3.543, 1.907, 5.965], [7.521, 8.33, 2.896], [7.223, 12.66, 2.874], [1.326, 1.172, 9.284], [8.154, 11.372, 12.275], [4.544, 5.45, 3.576], [11.165, 14.249, 12.585], [1.443, 12.676, 11.679], [11.973, 8.287, 9.866], [9.511, 7.489, 10.037], [11.891, 10.668, 14.094]], "Te": [[9.554, 1.084, 5.53], [13.186, 6.246, 8.48], [1.719, 6.777, 6.6], [4.486, 7.023, 14.35], [8.561, 8.37, 7.716], [2.641, 1.501, 11.555], [11.16, 2.636, 2.228], [9.035, 0.812, 10.133], [2.27, 11.481, 0.846], [5.966, 4.703, 11.113], [4.874, 13.256, 13.416], [1.965, 6.397, 10.726], [5.713, 3.794, 5.145], [14.166, 3.472, 11.442], [7.239, 4.26, 1.039], [5.685, 8.836, 5.15], [3.96, 3.138, 8.364], [6.277, 0.179, 7.243], [4.741, 13.004, 4.144], [0.993, 0.092, 3.029], [9.145, 4.037, 8.167], [4.238, 10.266, 12.113], [9.981, 4.039, 12.392], [1.289, 11.309, 5.085], [10.843, 11.616, 11.748], [2.541, 4.169, 2.441], [8.756, 5.551, 4.27], [5.311, 7.309, 8.743], [12.212, 12.561, 4.245], [12.146, 9.418, 6.329], [14.004, 14.051, 10.455], [8.232, 11.431, 5.217], [12.557, 2.102, 8.108], [0.412, 2.344, 0.736], [0.047, 10.429, 11.979], [6.314, 10.469, 1.434], [12.897, 13.742, 0.189], [8.333, 8.59, 12.2], [8.862, 14.506, 14.13], [7.176, 11.471, 9.712], [4.739, 1.239, 1.78], [12.975, 5.606, 4.072], [2.25, 8.436, 2.907], [14.216, 6.571, 0.186], [10.849, 12.386, 8.308], [2.408, 10.26, 8.552], [2.515, 13.954, 7.659], [9.801, 6.771, 0.851], [12.262, 6.849, 12.103], [13.243, 9.237, 2.37], [9.792, 11.18, 1.218], [0.996, 2.914, 5.613]]}}, "run_times": ["melt and quench on a learned NEP in LAMMPS, and an anneal on PET-MAD-S 1.6, 6 runs (100 atoms): 941 to 1,327 s each on 4 vCPUs (AMD EPYC).", "r²SCAN+rVV10 relaxation in VASP, 6 runs (100 atoms): 677 to 1,501 s each on 16 vCPUs (AMD EPYC, Intel Xeon).", "r²SCAN response to a field in VASP (100 atoms): 2,201 s on 16 vCPUs (AMD EPYC).", "r²SCAN+rVV10 force constants in VASP (100 atoms): 415 s on 16 vCPUs (AMD EPYC).", "r²SCAN+rVV10 elastic constants in VASP, 6 runs (100 atoms): 776 to 1,360 s each on 16 vCPUs (AMD EPYC, Intel Xeon).", "HSE06 levels in VASP, 4 runs (100 atoms): 151 to 195 s each on 16 vCPUs (AMD EPYC, Intel Xeon).", "r²SCAN optical spectrum in VASP, 4 runs (100 atoms): 371 to 594 s each on 16 vCPUs (AMD EPYC, Intel Xeon).", "r²SCAN response to a field in VASP, with no result, 3 runs: 56 to 70 s each on 16 vCPUs (AMD EPYC, Intel Xeon)."]}